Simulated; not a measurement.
{"what": "The passage of one Cu atom through monolayer 1H-MoS₂ with a 21.8° tilt boundary of pentagons and heptagons, with Mo–Mo bonds.", "series": ["Metals through monolayer 1H-MoS₂ with a 21.8° tilt boundary of pentagons and heptagons, with Mo–Mo bonds (the metal changes)", "Cu through openings in monolayer 1H-MoS₂ (the opening changes)"], "method": "Plane-wave PAW DFT in our DFT code, with a smooth cutoff about 450 eV, Gaussian smearing of 0.01 eV, a dipole correction and a search for lower electronic states at each minimum and top. Structures, and every value that names no other method, are from r²SCAN+rVV10 on Γ alone, at its own lattice constant. The values of HSE06+rVV10, rev-vdW-DF2, RPBE are single points at those structures, and not their own minima or saddles. HSE06's rVV10 has our DFT code's own fitted damping. RPBE has no dispersion. Each value under energies includes the change that r²SCAN+rVV10 gave on a Γ-centred 3×3 k-mesh. The periodic cell is neutral, with one guest, and the sheet free-standing, with no substrate, metal film or field. Energies are static, with no zero-point or thermal terms, and with collinear spin and no spin–orbit coupling.", "search": "The learned potential PET-MAD-S 1.6 proposed the structures: it dropped the atom on up to ten spots of each face (or of one, where they're alike) and put it at 16 random places in the sheet, all within 2.6 Å of the defect's middle, and relaxed 10 ways through, of which 1 had its minima relaxed in DFT. The minima and tops given here were then relaxed in r²SCAN+rVV10, with every atom free and the cell fixed, the tops by a climbing elastic band. The atom was also dropped into the widest channel in r²SCAN+rVV10 itself. The path is the lowest over all those hops, which may be joined through copies by symmetry. Hops that looked far lower than the highest weren't climbed. No path was tried on which the atom stays behind in place of one of the sheet's, so a lower route may exist.", "lab_check": "The barriers are unchecked, as we found no measured one for a metal's passage through a known opening. Against related measurements, mostly on supported sheets or bulk crystals, r²SCAN+rVV10 missed two of our marks. Taking a top under the free atom's energy plus 0.3 eV as passable, it gave 4 of 5 reported outcomes (3 of them inferred with DFT's help), but not the only one that was blocked, Au at bilayer silica. For K on graphene it gave a binding 46% (0.46 eV) stronger, and a height just over 7% lower, than those on graphite, against marks of 25% and 7%. It met our marks on 6 bond lengths in graphene's holes (1.2% off on average; 4 are EXAFS fits of N-doped carbon powders) and on adatoms' sites and magnetism (5 of 6 right, but not Co's site).", "known_errors": "The search can miss a lower path or minimum. A second one, with other random starts and twice the effort, moved 5 of 58 random cases' barriers by over 0.1 eV: one down by 0.4 eV (53%), and four up by 8 to 14%. Another learned potential led DFT to a barrier over 0.1 eV lower in 2 of 27 (by 4 to 5%), and to such a deeper minimum in 1 of 28 (by 7% of its binding). Cells about twice as large moved 10 barriers by 0.05 eV on average (1.5% of their mean, but 45% of the smallest), and their binding energies by up to 7%, though the cases that depend most on the k-mesh weren't among them. In 4 cases VASP, on the same structures, differed by up to 0.02 eV in the barrier (at most 8%) and up to 0.13 eV in the binding energy (29% of that one).", "definitions": "A minimum counts if the guest has pulled none of the sheet's atoms from its place and lies within 3.4 Å of the defect's axis, or else only where no other was found. A landing is the lowest such one that an atom dropped from that side relaxed into, which can lie within the sheet, or at which the proposed paths stopped at over 2.1 Å from the middle on that side, if the way from there has the same top. A barrier is the path's top over that landing, so it leaves out the energy to get away again afterwards. The binding energy is the free atom's and the empty sheet's, less that of the deepest minimum that counts, which needn't lie on the path. A height is over the sheet's middle plane, as that lies about the atom. The solid metal is fcc Cu.", "empty_sheet": {"cell": "Mo40S80", "unstrained_lattice_constant_A": 3.172, "faces_are_alike": true, "widest_straight_channel_radius_to_the_nuclei_A": 2.07, "cell_moment_muB": {"r²SCAN+rVV10": 0.0, "HSE06+rVV10": 0.0, "rev-vdW-DF2": 0.0, "RPBE": 0.0}, "highest_filled_and_lowest_empty_level_from_the_upper_vacuum_eV": {"r²SCAN+rVV10": [-5.43, -5.31], "HSE06+rVV10": [-5.77, -5.17]}, "about": "The cell holds two opposed boundaries, 10.5 Å apart, and its sides were relaxed before the guest came. The second has the other element's like bonds, and the levels can be its."}, "free_atom_moment_muB": {"r²SCAN+rVV10": 1.0, "HSE06+rVV10": 1.0, "rev-vdW-DF2": 1.0, "RPBE": 1.0}, "outcome": "In r²SCAN+rVV10 the opening holds the atom 2.1 eV more tightly than the perfect sheet does, so getting away costs more than passing.", "energies": {"barrier_from_above_eV": {"r²SCAN+rVV10": 1.14, "HSE06+rVV10": 1.14, "rev-vdW-DF2": 1.17, "RPBE": 1.31}, "binding_energy_eV": {"r²SCAN+rVV10": 3.89, "HSE06+rVV10": 3.56, "rev-vdW-DF2": 3.29, "RPBE": 2.59}, "top_over_the_free_atom_eV": {"r²SCAN+rVV10": -2.75, "HSE06+rVV10": -2.38, "rev-vdW-DF2": -2.15, "RPBE": -1.32}, "top_over_the_deepest_minimum_eV": {"r²SCAN+rVV10": 1.14, "HSE06+rVV10": 1.18, "rev-vdW-DF2": 1.14, "RPBE": 1.27}, "deepest_minimum_over_the_solid_metal_eV": {"r²SCAN+rVV10": 0.25}, "top_over_the_solid_metal_eV": {"r²SCAN+rVV10": 1.39}, "deepest_minimum_over_an_adatom_on_the_perfect_sheet_eV": {"r²SCAN+rVV10": -2.11, "HSE06+rVV10": -2.19, "rev-vdW-DF2": -1.93, "RPBE": -1.82}, "top_over_an_adatom_on_the_perfect_sheet_eV": {"r²SCAN+rVV10": -0.97, "HSE06+rVV10": -1.01, "rev-vdW-DF2": -0.79, "RPBE": -0.54}}, "agreement": {"barrier_from_above": "The 4 functionals span 0.17 eV (15% of r²SCAN+rVV10's value), and agree on the sign.", "binding_energy": "The 4 functionals span 1.30 eV (33% of r²SCAN+rVV10's value), and agree on the sign.", "top_over_the_free_atom": "The 4 functionals span 1.43 eV (52% of r²SCAN+rVV10's value), and agree on the sign."}, "rates": {"about": "log₁₀ of the passages a second of an atom at the upper landing, by Arrhenius's law with an assumed, and not calculated, attempt frequency of 10¹³ per second. It leaves out getting away on the far side, and the atom's leaving by easier ways.", "at_100_C": {"r²SCAN+rVV10": -2.4, "HSE06+rVV10": -2.4, "rev-vdW-DF2": -2.8, "RPBE": -4.7, "spread_in_decades": 2.3}, "at_400_C": {"r²SCAN+rVV10": 4.5, "HSE06+rVV10": 4.5, "rev-vdW-DF2": 4.2, "RPBE": 3.2, "spread_in_decades": 1.3}}, "landing_from_above": {"height_A": 1.41, "nearest_neighbours_A": {"S": [2.17, 2.4, 2.4], "Mo": [2.56, 2.56, 2.77, 2.77]}, "guest_hirshfeld_moment_muB": 0.05, "guest_bader_charge_e": 0.26, "largest_move_of_a_sheet_atom_A": 0.17, "cell_moment_muB": {"r²SCAN+rVV10": 1.0, "HSE06+rVV10": 1.0, "rev-vdW-DF2": 1.0, "RPBE": 1.0}, "highest_filled_and_lowest_empty_level_from_the_upper_vacuum_eV": {"r²SCAN+rVV10": [-5.38, -5.25], "HSE06+rVV10": [-5.72, -5.12]}}, "deepest_minimum": {"height_A": 1.39, "nearest_neighbours_A": {"S": [2.21, 2.37, 2.37], "Mo": [2.57, 2.57, 2.75, 2.75]}, "guest_hirshfeld_moment_muB": 0.0, "guest_bader_charge_e": 0.25, "largest_move_of_a_sheet_atom_A": 0.19, "cell_moment_muB": {"r²SCAN+rVV10": 1.0, "HSE06+rVV10": 1.0, "rev-vdW-DF2": 1.0, "RPBE": 1.0}, "highest_filled_and_lowest_empty_level_from_the_upper_vacuum_eV": {"r²SCAN+rVV10": [-5.46, -5.32], "HSE06+rVV10": [-5.8, -5.22]}}, "top_of_the_path": {"height_A": 0.0, "nearest_neighbours_A": {"S": [2.28, 2.28], "Mo": [2.4, 2.4, 2.41, 2.41]}, "guest_hirshfeld_moment_muB": 0.16, "guest_bader_charge_e": 0.03, "largest_move_of_a_sheet_atom_A": 0.28, "cell_moment_muB": {"r²SCAN+rVV10": 1.0, "HSE06+rVV10": 1.0, "rev-vdW-DF2": 1.0, "RPBE": 1.0}, "highest_filled_and_lowest_empty_level_from_the_upper_vacuum_eV": {"r²SCAN+rVV10": [-5.45, -5.27], "HSE06+rVV10": [-5.79, -5.13]}, "energy_of_bending_the_sheet_alone_eV": 1.08}, "path": {"about": "From above to below, in r²SCAN+rVV10, without the finer mesh. Energies count from the landing from above, and the images' include the smearing's entropy.", "steps": [{"minimum_eV": 0.0, "height_A": 1.41, "nearest_neighbours_A": {"S": [2.17, 2.4, 2.4], "Mo": [2.56, 2.56, 2.77, 2.77]}}, {"hop": "climbed", "top_eV": 1.13, "images_height_A": [1.41, 0.81, 0.0, -0.64, -1.13, -1.39], "images_eV": [0.0, 0.43, 1.13, 0.67, 0.11, -0.03], "images_cell_moment_muB": [1.0, 1.0, 1.0, 1.0, 1.0, 1.0]}, {"minimum_eV": 0.0, "height_A": -1.41, "nearest_neighbours_A": {"S": [2.17, 2.4, 2.4], "Mo": [2.56, 2.56, 2.77, 2.77]}}], "crosses_this_far_from_the_axis_A": 0.1}, "structures": {"about": "Cartesian positions in Å, from r²SCAN+rVV10, of the guest and of 24 of the sheet's atoms about its way.", "cell": [[16.932, 0.0, 0.0], [0.0, 20.971, 0.0], [0.0, 0.0, 17.0]], "empty": ["Mo 1.95 1.17 0.00", "S 0.56 2.29 1.57", "S 0.56 2.29 -1.57", "S -2.35 -3.32 1.53", "S -2.35 -3.32 -1.53", "S -4.81 -1.44 -1.61", "Mo -1.20 -1.83 0.00", "S -4.81 1.44 -1.61", "Mo -1.20 1.83 0.00", "S -2.35 3.32 1.53", "S -2.35 3.32 -1.53", "Mo -3.78 0.00 0.00", "S -1.87 0.00 1.51", "S -1.87 0.00 -1.51", "Mo 1.17 4.10 0.00", "S 3.65 1.44 1.61", "S 3.65 1.44 -1.61", "Mo 1.17 -4.10 0.00", "Mo 1.95 -1.17 0.00", "S 0.56 -2.29 1.58", "S 0.56 -2.29 -1.57", "S 3.65 -1.44 1.61", "S 3.65 -1.44 -1.61", "Mo 4.69 0.00 0.00"], "landing_from_above": ["Cu 0.19 0.00 1.47", "Mo 1.93 1.21 0.04", "S 0.57 2.37 1.66", "S 0.55 2.34 -1.53", "S -2.39 -3.38 1.58", "S -2.35 -3.35 -1.52", "S -4.78 -1.45 -1.61", "Mo -1.22 -1.93 0.06", "S -4.78 1.45 -1.61", "Mo -1.22 1.93 0.06", "S -2.39 3.38 1.58", "S -2.35 3.35 -1.52", "Mo -3.78 0.00 0.01", "S -1.98 0.00 1.64", "S -1.80 0.00 -1.39", "Mo 1.17 4.13 0.02", "S 3.67 1.47 1.61", "S 3.63 1.44 -1.60", "Mo 1.17 -4.13 0.02", "Mo 1.93 -1.22 0.04", "S 0.57 -2.37 1.66", "S 0.55 -2.34 -1.53", "S 3.67 -1.47 1.61", "S 3.63 -1.44 -1.60", "Mo 4.68 0.00 0.00"], "deepest_minimum": ["Cu 0.19 0.00 1.46", "Mo 1.96 1.20 0.04", "S 0.55 2.34 1.67", "S 0.54 2.30 -1.51", "S -2.39 -3.36 1.57", "S -2.36 -3.33 -1.51", "S -4.82 -1.45 -1.61", "Mo -1.24 -1.89 0.07", "S -4.82 1.45 -1.61", "Mo -1.24 1.89 0.07", "S -2.40 3.36 1.57", "S -2.36 3.33 -1.51", "Mo -3.81 0.00 0.01", "S -2.01 0.00 1.64", "S -1.86 0.00 -1.42", "Mo 1.18 4.11 0.02", "S 3.68 1.46 1.63", "S 3.63 1.44 -1.61", "Mo 1.18 -4.11 0.02", "Mo 1.96 -1.20 0.04", "S 0.55 -2.34 1.67", "S 0.54 -2.31 -1.51", "S 3.68 -1.46 1.63", "S 3.63 -1.44 -1.61", "Mo 4.67 0.00 0.01"], "top_of_the_path": ["Cu -0.11 0.00 0.00", "Mo 1.93 1.29 0.00", "S 0.56 2.48 1.57", "S 0.56 2.48 -1.57", "S -2.40 -3.47 1.57", "S -2.40 -3.47 -1.57", "S -4.78 -1.45 -1.60", "Mo -1.25 -2.11 0.00", "S -4.78 1.45 -1.60", "Mo -1.25 2.11 0.00", "S -2.40 3.48 1.57", "S -2.40 3.47 -1.57", "Mo -3.76 0.00 0.00", "S -1.83 0.00 1.50", "S -1.83 0.00 -1.50", "Mo 1.18 4.21 0.00", "S 3.64 1.47 1.61", "S 3.64 1.47 -1.61", "Mo 1.18 -4.21 0.00", "Mo 1.93 -1.29 0.00", "S 0.56 -2.48 1.57", "S 0.56 -2.48 -1.57", "S 3.64 -1.47 1.61", "S 3.64 -1.47 -1.61", "Mo 4.65 0.00 0.00"]}, "run_times": ["relaxation with r²SCAN+rVV10 in our DFT code (3 atoms): 6 s on 8 vCPUs (AMD EPYC).", "starting structures, relaxed by the learned potential PET-MAD-S 1.6 (120 atoms): 82 s on 4 vCPUs (AMD EPYC).", "relaxation with r²SCAN+rVV10 in our DFT code (120 atoms): 46 s on 16 vCPUs (AMD EPYC).", "r²SCAN+rVV10 relaxations in our DFT code, with searches for lower electronic states, 7 runs (120 to 121 atoms): 256 to 879 s each on 16 vCPUs (AMD EPYC).", "a search for resting places and paths, by the learned potential PET-MAD-S 1.6 (121 atoms): 899 s on 8 vCPUs (Intel Xeon).", "r²SCAN+rVV10 climbing elastic band in our DFT code, with a search for lower electronic states at its top (121 atoms): 2,070 s on 16 vCPUs (AMD EPYC).", "single points in our DFT code, with searches for lower electronic states, by r²SCAN+rVV10, rev-vdW-DF2, RPBE, 5 runs (1 to 121 atoms): 31 to 1,382 s each on 16 vCPUs (AMD EPYC).", "HSE06+rVV10 single point in our DFT code, started from r²SCAN+rVV10's, with searches for lower electronic states, 5 runs (1 to 121 atoms): 22 to 196 s each on one H200.", "single points in our DFT code, with searches for lower electronic states, by r²SCAN+rVV10 (120 atoms): 760 s on 16 vCPUs (AMD EPYC).", "r²SCAN+rVV10 relaxation of the solid metal in our DFT code (1 atoms): 8 s on 8 vCPUs (AMD EPYC)."]}